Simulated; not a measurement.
{"formula": "Li3NiCoMnO6", "space_group": "C2", "property": "relaxed structure and ground state", "method": {"name": "revPBE+D3", "program": "dft", "in_general": "The crystal is relaxed with density functional theory in a plane-wave PAW code, using revPBE+D3, with spin. That is revPBE, a GGA functional, with the D3(BJ) correction for dispersion forces. DFT starts from a learned potential's guess (PET-MAD or PET-OMat) where that lies near the starting structure, and from the starting structure too where the guess goes far. A few collinear magnetic orders are tried wherever a moment survives, and the relaxation keeps the starting symmetry unless such an order lowers it. All this is at 0 K, for perfectly ordered crystals, without zero-point energy, spin–orbit coupling or a Hubbard U.", "caveats": ["The real crystal has Ni, Co and Mn mixed on one site. This is an ordered model of it."]}, "values": {"volume_Å3_per_atom": 8.25, "density_g_per_cm3": 4.85, "formation_energy_eV_per_atom": -1.603, "band_gap_eV": 0.97, "least_direct_gap_eV": 0.97, "magnetic_order": "antiferromagnetic", "net_spin_moment_μB_per_formula_unit": 0.0, "largest_atomic_spin_moment_μB": 2.42}, "structure": {"cell": {"a": 4.939, "b": 8.577, "c": 4.962, "beta": 109.51}, "sites": [["Li", "2a", 0, 0, 0], ["Li", "2a", 0, 0.3286, 0], ["Li", "2a", 0, 0.6698, 0], ["Ni", "2b", 0, 0.1648, 0.5], ["Co", "2b", 0, 0.8323, 0.5], ["Mn", "2b", 0, 0.4992, 0.5], ["O", "4c", 0.2262, 0.6649, 0.7312], ["O", "4c", 0.2469, 0.4899, 0.272], ["O", "4c", 0.2494, 0.3416, 0.7266]], "relaxed_in": "revPBE+D3", "starting_structure": "a calculated one from the Materials Project", "before_relaxation": {"space_group": "C2", "cell": {"a": 5.041, "b": 8.854, "c": 5.12, "beta": 108.85}, "sites": [["Li", "2a", 0, 0, 0], ["Li", "2a", 0, 0.3322, 0], ["Li", "2a", 0, 0.6652, 0], ["Ni", "2b", 0, 0.1656, 0.5], ["Co", "2b", 0, 0.8304, 0.5], ["Mn", "2b", 0, 0.4996, 0.5], ["O", "4c", 0.2273, 0.658, 0.7309], ["O", "4c", 0.2406, 0.496, 0.2742], ["O", "4c", 0.2451, 0.3435, 0.7255]]}}, "notes_on_the_results": {"notes": ["Relaxed Li₃NiCoMnO₆: space group C2, 12 atoms in the primitive cell, 8.25 Å³ per atom, 4.85 g/cm³", "Neighbours: Li1, Li2 and Li3 have 6 O at 2.01 to 2.14 Å [LiO₆ octahedron, angles 84 to 96°]. Ni has 6 O at 2.04 Å [NiO₆ octahedron, angles 84 to 96°]. Co has 6 O (4 at 1.93 and 2 at 1.94 Å) [CoO₆ octahedron, angles 84 to 93°]. Mn has 6 O (4 at 1.92 and 2 at 1.93 Å) [MnO₆ octahedron, angles 85 to 92°]. O1, O2 and O3 have 1 Mn at 1.92 to 1.93 Å, 1 Co at 1.93 to 1.94 Å, 3 Li at 2.01 to 2.14 Å and 1 Ni at 2.04 Å. The shortest Li–Li distance is 2.82 Å, Li–Co 2.85 Å, Ni–Mn 2.85 Å, Li–Ni 2.85 Å, Ni–Co 2.85 Å, Co–Mn 2.85 Å and Li–Mn 2.86 Å.", "Formation energy: −1.603 eV per atom, from bcc Li (space group Im-3m), ferromagnetic fcc Ni (space group Fm-3m), ferromagnetic hcp Co (space group P6_3/mmc), antiferromagnetic γ-Mn (space group I4/mmm, not its usual form) and O₂ molecules.", "Magnetism: antiferromagnetic, with no net moment. Spins are opposed in half of the Mn–Ni pairs at 2.85 Å and in all at 2.87 Å. The spins form (1 1 −1) layers 1.2 to 2.4 Å apart, two up and two down. The moments within atomic spheres, whose radii are about 0.4 of each atom's shortest bond and so grow with it, are Ni ±1.49; Mn ±2.42; O1 ±0.09 and ±0.06; O2 ±0.09 and ±0.06; O3 ±0.06 μB.", "This is the lowest state found from 18 collinear starts. On the structure relaxed from parallel spins, rougher runs with fewer k-points give the states these energies in meV per Ni or Mn atom, by the share of pairs that are opposed: this order (2/3 of Mn–Ni at 2.85 Å, 2/3 of Ni–Ni at 4.94 Å, half of Mn–Ni at 4.97 Å and all of Ni–Ni at 4.97 Å), −8.2; 2/3 of Mn–Ni at 2.85 Å, 2/3 of Ni–Ni at 4.94 Å, half of Mn–Ni at 4.97 Å and none of Ni–Ni at 4.97 Å, −8.1; 2/3 of Mn–Ni at 2.85 Å, 2/3 of Ni–Ni at 4.94 Å, all of Mn–Ni at 4.97 Å and none of Ni–Ni at 4.97 Å, −7.6; all of Mn–Ni at 2.85 Å, none of Ni–Ni at 4.94 Å, none of Mn–Ni at 4.97 Å and all of Ni–Ni at 4.97 Å, −6.8; Mn opposed to Ni (all of Mn–Ni at 2.85 Å, none of Ni–Ni at 4.94 Å, all of Mn–Ni at 4.97 Å and none of Ni–Ni at 4.97 Å), −6.2; parallel, 0. With each relaxed and with the full k-points, this state lies 11.3 meV per Ni or Mn atom below parallel spins. The list leaves out further states, from −7.6 up.", "This order strains the crystal by up to 0.3% and shifts atoms by up to 0.01 Å, which is averaged out in the structure above.", "Band gap (revPBE+D3): 0.97 eV, direct. That is in the zone of the magnetic cell, which is twice as large as the crystal's primitive cell and folds its bands."]}, "run_times": {"this_calculation": ["revPBE+D3 single point, 20 runs: from 9 s (12 atoms, 5×5×5 k-mesh, light settings) to 59 s (12 atoms, 180 k-points, spin-polarised, light settings) on 4 vCPUs, summing to 6.4 min.", "revPBE+D3 single point, 11 runs (spin-polarised): from 8 s (24 atoms, 96 k-points, light settings) to 30 s (24 atoms, 256 k-points) on 16 vCPUs (AMD EPYC), summing to 3.1 min.", "revPBE+D3 relaxation, 5 runs (spin-polarised): from 8 s to 22 s (both of those: 12 atoms, 192 k-points, 6 steps) on 16 vCPUs, summing to 69 s.", "revPBE+D3 single point with band energies, 2 runs (24 atoms, 256 k-points, spin-polarised): 48 s (bands at 37 k-points) and 85 s (bands at 324 k-points) on 16 vCPUs (AMD EPYC).", "s-dftd3, D3 dispersion energies at several volumes (12 atoms): 1 s on 4 vCPUs (AMD EPYC).", "Together these used 2.1 vCPU-hours."]}}